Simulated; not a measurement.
{"formula": "Gd2Bi2O7", "space_group": "Fd-3m", "property": "electric field gradients and quadrupole couplings", "method": {"name": "r²SCAN", "program": "dft", "known_error": "In our tests on 74 crystals, none a known magnet or with a U, 83 quadrupole couplings lay typically 10% from the measured ones, but small ones can be far off, and in four salts with nearly degenerate d orbitals Fe's Mössbauer splittings were mostly 1.6 to 3 times too large."}, "notes": ["The gradients are for atoms at rest. Vzz is the tensor's principal value of largest size. A coupling is the size of eQVzz/h, for the isotope's tabulated quadrupole moment Q (Stone, IAEA, INDC(NDS)-0833, 2021, and for Bi arXiv:2503.19488). A site's number counts its element's sites in the structure's order. The gradients are calculated with harder PAW data than usual, which can change the gradients at elements other than Bi by about a tenth.", "Spin–orbit coupling is left out, which can move the gradients at and beside Gd and Bi. In our tests it moved some heavy elements' by next to nothing, and Bi's in Bi₂Se₃ by over half.", "The gradient at Gd is less sure than the known error says: in our tests on three metals, Gd's was 0.4 to 1.6 times the measured one.", "The gradients are those of the magnetic state, whose order, uneven filling of the orbitals or slight distortion can give a site a gradient or an asymmetry that the structure's symmetry forbids. Where it makes a site's atoms differ, the largest is given. An NQR line leaves out the hyperfine field of that order, which would split it.", "The remaining notes are on the crystal's structure and ground state.", "Without a U, r²SCAN can turn an insulating oxide or halide with moments into a metal.", "r²SCAN can choose the wrong magnetic order in a metal."], "caution": "Some of these results are doubtful; see the notes after them.", "values": {"sites": {"Gd": {"Vzz_1e21_V_per_m2": -12.2, "asymmetry": 0.0, "isotope": "155Gd", "quadrupole_coupling_size_MHz": 376, "highest_NQR_line_MHz": 188}, "Bi": {"Vzz_1e21_V_per_m2": 22.8, "asymmetry": 0.0, "Vzz_axis": "along ⟨111⟩", "isotope": "209Bi", "quadrupole_coupling_size_MHz": 233, "highest_NQR_line_MHz": 38.8}, "O1": {"Vzz_1e21_V_per_m2": 0.0}, "O2": {"Vzz_1e21_V_per_m2": -6.07, "asymmetry": 0.37, "isotope": "17O", "quadrupole_coupling_size_MHz": 3.76, "highest_NQR_line_MHz": 1.1}}}, "structure": {"origin_choice": 2, "cell": {"a": 10.904}, "sites": [["Gd", "16c", 0, 0, 0], ["Bi", "16d", 0.5, 0.5, 0.5], ["O", "8a", 0.125, 0.125, 0.125], ["O", "48f", 0.4009, 0.125, 0.125]], "relaxed_in": "r²SCAN", "starting_structure": "a guess, made by putting other elements into another crystal's structure, and relaxing or resizing it with learned potentials"}, "ground_state": {"method": "r²SCAN", "program": "dft", "energy_above_hull_meV_per_atom": 117, "magnetic_order": "ferromagnetic", "kind_of_order_is_decided_in_this_method": false}, "notes_on_the_results": {"notes": ["Among the atoms of Bi, Vzz lies along 4 different directions.", "By Löwdin's projections, Bi's p orbital along the axis of Vzz holds 0.55 electrons, and the two across it 0.56 each on average. These counts move charge from anions to cations, so they compare only between sites with like neighbours, and to about 0.03 electron. In our tests an imbalance of under 0.2 electron followed the gradient poorly.", "At Gd and O2, a coarser mesh of k-points may change the gradient by up to a quarter, or by 0.04 × 10²¹ V/m² where it is small.", "The remaining notes are on the crystal's structure and ground state.", "The magnetic order is undecided, since the lowest states are too close to rank with confidence."]}, "run_times": {"this_property": ["r²SCAN single point with electric field gradients, 2 runs (22 atoms, spin-polarised, 800 eV cutoff): 88 s (7×7×7 k-mesh) and 1.9 min (9×9×9 k-mesh) on 16 vCPUs (AMD EPYC).", "r²SCAN single point (22 atoms, 432 k-points, spin-polarised): 44 s on 16 vCPUs (AMD EPYC).", "Together these used 66 vCPU-minutes."]}}